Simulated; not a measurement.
{"formula": "La4Ga2P", "space_group": "C2/m", "property": "electric field gradients and quadrupole couplings", "method": {"name": "r²SCAN", "program": "dft", "known_error": "In our tests on 74 crystals, none a known magnet or with a U, 83 quadrupole couplings lay typically 10% from the measured ones, but small ones can be far off, and in four salts with nearly degenerate d orbitals Fe's Mössbauer splittings were mostly 1.6 to 3 times too large."}, "notes": ["The gradients are for atoms at rest. Vzz is the tensor's principal value of largest size. A coupling is the size of eQVzz/h, for the isotope's tabulated quadrupole moment Q (Stone, IAEA, INDC(NDS)-0833, 2021). A site's number counts its element's sites in the structure's order.", "The gradients are those of the magnetic state, whose order, uneven filling of the orbitals or slight distortion can give a site a gradient or an asymmetry that the structure's symmetry forbids. Where it makes a site's atoms differ, the largest is given. An NQR line leaves out the hyperfine field of that order, which would split it.", "The remaining notes are on the crystal's structure and ground state.", "r²SCAN can give a metal moments that are too large, or that the real one lacks, and can choose the wrong order."], "caution": "Some of these results are doubtful; see the notes after them.", "structure": {"cell": {"a": 12.905, "b": 4.417, "c": 9.049, "beta": 124.99}, "sites": [["La", "4i", 0.0888, 0, 0.3784], ["La", "4i", 0.3232, 0, 0.9146], ["Ga", "4i", 0.389, 0, 0.3418], ["P", "2a", 0, 0, 0]], "relaxed_in": "r²SCAN", "starting_structure": "a calculated one from the Alexandria database"}, "values": {"sites": {"La1": {"Vzz_1e21_V_per_m2": -10.5, "asymmetry": 0.39, "isotope": "139La", "quadrupole_coupling_size_MHz": 52.1, "highest_NQR_line_MHz": 11.0}, "La2": {"Vzz_1e21_V_per_m2": 16.6, "asymmetry": 0.22, "isotope": "139La", "quadrupole_coupling_size_MHz": 82.7, "highest_NQR_line_MHz": 17.6}, "Ga": {"Vzz_1e21_V_per_m2": 2.93, "asymmetry": 0.35, "Vzz_axis": "at 56° to its shortest bond (to Ga)", "isotope": "69Ga", "quadrupole_coupling_size_MHz": 12.1, "highest_NQR_line_MHz": 6.17}, "P": {"Vzz_1e21_V_per_m2": 0.99, "asymmetry": 0.36}}}, "ground_state": {"method": "r²SCAN", "program": "dft", "energy_above_hull_meV_per_atom": 71, "magnetic_order": "ferromagnetic", "kind_of_order_is_decided_in_this_method": false}, "notes_on_the_results": {"notes": ["By Löwdin's projections, Ga's p orbital along the axis of Vzz holds 0.79 electrons, and the two across it 0.82 each on average. These counts move charge from anions to cations, so they compare only between sites with like neighbours, and to about 0.03 electron. In our tests an imbalance of under 0.2 electron followed the gradient poorly.", "At La1, La2 and P, a coarser mesh of k-points may change the gradient by up to a quarter, or by 0.04 × 10²¹ V/m² where it is small.", "The remaining notes are on the crystal's structure and ground state.", "The magnetic order is undecided, since a rougher run with opposed spins, which are slight within the atomic spheres, ended near or below parallel spins and wasn't followed up."]}, "run_times": {"this_property": ["r²SCAN single point with electric field gradients, 2 runs (7 atoms, spin-polarised): 71 s (882 k-points) and 2.7 min (1,944 k-points) on 16 vCPUs (AMD EPYC).", "r²SCAN single point (7 atoms, 450 k-points, spin-polarised): 43 s on 16 vCPUs (AMD EPYC).", "Together these used 74 vCPU-minutes."]}}